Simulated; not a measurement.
{"formula": "Li2Ge2O5", "space_group": "Ccc2", "property": "band gap", "method": {"name": "HSE06, without phonons or spin–orbit coupling, but for the values that name the coupling", "program": "dft", "known_error": "In our tests on crystals other than halides to which it gave 4 to 6 eV, HSE06 missed 14 measured band gaps by 0.4 eV on average, nearly always too narrow, and 28 edges of absorption by as much, either way."}, "notes": ["Coordinates of k are in the reciprocal axes of the conventional cell."], "structure": {"cell": {"a": 5.945, "b": 15.299, "c": 4.959}, "sites": [["Li", "8d", 0.1499, 0.0553, 0], ["Ge", "8d", 0.1602, 0.3541, 0.4949], ["O", "4c", 0.25, 0.25, 0.4032], ["O", "8d", 0.113, 0.3653, 0.8471], ["O", "8d", 0.1609, 0.0666, 0.3868]], "relaxed_in": "r²SCAN", "starting_structure": "a calculated one from the Materials Project"}, "values": {"band_gap_eV": 5.33, "gap_type": "indirect", "valence_top_at": "zone-boundary point k = (0, 1, 0)", "conduction_bottom_at": "Γ", "least_direct_gap_eV": 5.48, "least_direct_gap_at": "Γ", "band_gap_with_spin_orbit_eV": 5.33}, "ground_state": {"method": "r²SCAN", "program": "dft", "energy_above_hull_meV_per_atom": 26, "band_gap_eV": 4.13, "magnetic_order": "none"}, "notes_on_the_results": {"notes": ["Spin–orbit coupling doesn't change the gap in r²SCAN on this structure, and so is taken not to change HSE06's."]}, "run_times": {"this_property": ["HSE06 single point with band energies (18 atoms, 24 k-points, bands at 3 k-points): 35 s on 16 vCPUs (Intel Xeon).", "r²SCAN+SOC single point with band energies (18 atoms, 48 k-points, with a search for the band edges over many further k-points): 30 s on 16 vCPUs (Intel Xeon).", "Together these used 17 vCPU-minutes.", "Of these, the runs added for a study of the band edges with spin–orbit coupling (methods run: r²SCAN+SOC) used 8.0 vCPU-minutes.", "A calculation may also rest on runs that weren't added for it."]}}